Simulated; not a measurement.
{"formula": "Ga5As2PS3", "space_group": "Pmm2", "property": "band gap under pressure", "method": {"name": "r²SCAN, from cells of slightly less and more volume with the shape and atoms relaxed, at 0 K", "program": "dft", "known_error": "In our tests of r²SCAN on nine mostly stiff crystals without moments, the gap's dE/d ln V was on average 1.0 eV from the measured one and its dE/dP 7 meV per GPa, though a soft crystal's error per GPa can be many times that."}, "notes": ["The remaining notes are on the crystal's structure and ground state.", "The gap in r²SCAN is typically 20 to 30% too narrow, by our tests."], "caution": "Some of these results are doubtful; see the notes after them.", "structure": {"cell": {"a": 3.853, "b": 11.556, "c": 5.521}, "sites": [["Ga", "1a", 0, 0, 0], ["Ga", "2g", 0, 0.3448, 0.0127], ["Ga", "2h", 0.5, 0.1686, 0.4881], ["As", "2g", 0, 0.174, 0.7508], ["P", "1c", 0.5, 0, 0.2465], ["S", "1b", 0, 0.5, 0.7801], ["S", "2h", 0.5, 0.3373, 0.2628]], "relaxed_in": "r²SCAN", "starting_structure": "a calculated one, made by putting other elements into a structure from the Materials Project or the Crystallography Open Database and relaxing it with the learned potential PET-OMat"}, "values": {"gap_slope_with_pressure_meV_per_GPa": null, "gap_slope_with_log_volume_eV": null, "least_direct_gap_slope_with_log_volume_eV": null, "hydrostatic_bulk_modulus_GPa": 52.8}, "ground_state": {"method": "r²SCAN", "program": "dft", "energy_above_hull_meV_per_atom": 17, "band_gap_eV": 1.63, "magnetic_order": "none"}, "notes_on_the_results": {"notes": ["With 2% less and more volume (steps of 0.02 in ln V), and the shape and atoms relaxed, the pressure changes by +1.10 and −1.01 GPa, which is a bulk modulus of 52.8 GPa. Each 1% of volume changes a by 0.28%, b by 0.32% and c by 0.40%.", "The r²SCAN gap changes by +46 meV when squeezed and by −62 meV when stretched. Those make no single slope. The squeezed side alone gives a dE/d ln V of −2.31 eV and the stretched side −3.10, and neither counts as a result.", "The least direct gap changes by +48 meV when squeezed and by −64 meV when stretched. Those make no single slope. The squeezed side alone gives a dE/d ln V of −2.40 eV and the stretched side −3.18, and neither counts as a result."]}, "run_times": {"this_property": ["r²SCAN relaxation in a fixed cell, 6 runs (11 atoms, 160 k-points): from 13 s (1 step) to 32 s (5 steps) on 16 vCPUs (AMD EPYC), summing to 2.4 min.", "r²SCAN single point with band energies, 3 runs (11 atoms, bands at 36 k-points): from 21 s (40 k-points) to 21 s (32 k-points) on 4 vCPUs (AMD EPYC), summing to 63 s.", "Together these used 43 vCPU-minutes."]}}